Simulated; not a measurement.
{"what": "The least recoil energy that knocks Co off a surface, as in sputtering and in the ion step of plasma atomic layer etching", "surface": "Co(0001), with a full layer of H in fcc hollows", "kick": "It's given to the Co atom, along the outward normal.", "series": "Other records change the material, its ending, the modifier, its coverage, the kicked atoms or the angle.", "method": "Born–Oppenheimer molecular dynamics in plane-wave PAW DFT, with r²SCAN in VASP, a cutoff of 400 eV and no dipole correction. It has a shifted 2×2 mesh, Gaussian smearing of 0.2 eV, whose free energy it follows, and the PAW files Co and H.", "search": "The kicked atoms are given one common velocity, and the rest start still, at 0 K. Velocity Verlet moves them on VASP's forces, with no thermostat and a time step that keeps each move under about 0.1 Å. As bonds stretch, the electrons are solved again from spin-polarised starts, and a lower state is taken. A trial near the threshold then goes back to about where that state became the lower. The energy that it still gains is added to the outward motion of the kicked atoms and their ligands. A trial ends once the leading atom has turned back, or has come clear, with whatever it carries, by 2.5 Å more than the covalent radii's sum and at least 4 Å, or by 0.8 Å less once it's over the whole slab and pulled by under 0.2 eV/Å. One that does neither in 1.6 ps or 700 steps, or that nears the slab's next image, counts as not leaving. One that is clear counts as leaving if it has energy to spare. That is its kinetic energy along the normal, less the binding that remains and the numerical drift of the total energy, of which a hot molecule, or one with atoms that weren't kicked, is charged only its rise's share. The binding comes from the slab and the fragment calculated apart, each neutral and as it stands. Kicks are tried until one that takes it off and one that doesn't lie within 6%. That assumes that a stronger kick never does less, which can fail where the atom runs into others or can take them with it. Where that seemed likely, a weaker kick was tried too.", "limits": "This is one site and one direction, and counts only the first flight. What leaves is taken to be neutral, and the electrons stay in their lowest state that was found. Their total spin is free to change, which a real flight may be too quick for, and would then cost more. There are no vibrations, which would spread the threshold, and no spin–orbit coupling, which would lower it for a heavy open-shell atom. It isn't the ion energy at which sputtering begins, since an ion passes on only part of its energy, and that has to be turned outwards.", "check_against_measurements": "Three thresholds in r²SCAN were checked against electron-beam damage. A threshold's largest part is the energy to free an atom, which was checked by 24 elements' cohesive energies, without zero-point or spin–orbit terms. In r²SCAN those are a mean of 0.36 eV (6%) off, and the differences between elements 0.51 eV (25%), of which 94% have the right sign. The three thresholds meet the marks that were set beforehand, but those differences miss theirs, of 20%, so a comparison between elemental solids is rough. Co's own cohesive energy is 4.65 eV, 6.0% over the measured one (Kittel, 2005). Its bonds to other elements weren't checked.", "slab": "Co₆₄H₁₆, over 84 Å². The slab was cut from the bulk crystal, with 4 atomic layers. The lowest 2 are held at the bulk's places. Its lattice is r²SCAN+rVV10's, from our DFT code. Its free atoms were relaxed in r²SCAN in VASP, to a largest force of 0.03 eV/Å.", "threshold_in_r²SCAN": {"eV": 6.91, "between_eV": [6.722, 7.092], "found": "as the middle of those two kicks, to within 2.7%", "the_Co_leaves_just_above_it_as": "Co", "ratio_to_the_frozen_removal_energy": 1.07}, "the_kicked_atoms": {"about": "In r²SCAN, before the kick. Bonds are judged by distance, up to 1.25 times the covalent radii's sum, but none is counted between a compound's cations, and only one for an H on a non-metal. Bader's charges scatter by about 0.1 e between like atoms.", "kicked_mass_Da": 58.9, "depth_of_the_Co_under_the_highest_atom_Å": 0.92, "bonds_to_the_rest_Å": {"Co–Co": [2.44, 2.44, 2.44, 2.46, 2.46, 2.46, 2.46, 2.46, 2.46], "Co–H": [1.69, 1.69, 1.7]}, "in_the_way": "Going straight, a kicked Co would pass 1.42 Å from H 64. They're 1.69 Å apart at rest, and their covalent radii sum to 1.57.", "Bader_charges_e": {"the_kicked_Co": 0.24, "mean_of_the_atoms_that_hold_it": {"Co": 0.17, "H": -0.27}}, "the_slab's_moment_μB": 114.82}, "frozen_removal_energy": {"about": "The energy to take the kicked atoms far away with every atom frozen, theirs and the slab's, as single points on the r²SCAN structure. The slab and the free atoms are each neutral, and each the lowest that a few starting spins led to. The other methods start from r²SCAN's electronic states, and only rVV10 has long-range dispersion. Nothing relaxes, so it's more than a desorption energy.", "eV": {"r²SCAN": 6.43, "r²SCAN+rVV10": 6.72, "PBEsol": 7.85, "RPBE": 5.85}, "the_methods": "agree that it costs energy", "spread_eV": 2.0, "spread_%_of_r²SCAN's": 31.1, "moments_in_r²SCAN_μB": {"free Co": 3, "the slab that is left": 112.83}, "note": "The slab that is left has 97.2 μB in PBEsol and 98.3 μB in RPBE."}, "trials_in_r²SCAN": [{"kick_eV": 6.722, "outcome": "the Co turned back", "after_fs": 283, "steps_calculated": 130, "highest_rise_Å": 3.8, "gained_by_changes_of_spin_state_eV": 0.32, "drift_of_the_total_energy_%_of_the_kick": -1.4}, {"kick_eV": 7.092, "outcome": "Co leaves", "after_fs": 170, "steps_calculated": 83, "highest_rise_Å": 4.18, "kinetic_energy_along_the_normal_eV": 0.35, "binding_that_remains_eV": 0.29, "spare_eV": 0.01, "gained_by_changes_of_spin_state_eV": 0.37, "drift_of_the_total_energy_%_of_the_kick": 0.8}, {"kick_eV": 7.482, "outcome": "Co leaves", "after_fs": 160, "steps_calculated": 79, "highest_rise_Å": 4.38, "kinetic_energy_along_the_normal_eV": 0.63, "binding_that_remains_eV": 0.24, "spare_eV": 0.44, "gained_by_changes_of_spin_state_eV": 0.02, "drift_of_the_total_energy_%_of_the_kick": -0.7}, {"kick_eV": 9.301, "outcome": "Co leaves", "after_fs": 115, "steps_calculated": 58, "highest_rise_Å": 4.5, "kinetic_energy_along_the_normal_eV": 2.51, "binding_that_remains_eV": 0.22, "spare_eV": 2.3, "gained_by_changes_of_spin_state_eV": 0.01, "drift_of_the_total_energy_%_of_the_kick": -0.2}], "least_energy_of_a_particle_that_could_give_the_kick": {"about": "By the kinematics of one elastic head-on collision, from the r²SCAN threshold. They hold only for one direct hit from behind the atom, as by an electron that has crossed a thin foil, and aren't thresholds for a plasma's ions.", "an_ion_eV": {"He": 29.0, "Ne": 9.09, "Ar": 7.17, "Kr": 7.12, "Xe": 8.08}, "an_electron_keV": 160.0}, "tests_of_the_method": {"The frozen removal energy in r²SCAN on a shifted 3×3 mesh": {"eV": 6.42, "difference_eV": -0.01, "difference_%": -0.2}}, "structure": {"about": "In Å, with atoms counted from 0.", "cell": [[9.853, 0.0, 0.0], [-4.927, 8.533, 0.0], [0.0, 0.0, 21.0]], "symbols": ["Co", "Co", "Co", "Co", "Co", "Co", "Co", "Co", "Co", "Co", "Co", "Co", "Co", "Co", "Co", "Co", "Co", "Co", "Co", "Co", "Co", "Co", "Co", "Co", "Co", "Co", "Co", "Co", "Co", "Co", "Co", "Co", "Co", "Co", "Co", "Co", "Co", "Co", "Co", "Co", "Co", "Co", "Co", "Co", "Co", "Co", "Co", "Co", "Co", "Co", "Co", "Co", "Co", "Co", "Co", "Co", "Co", "Co", "Co", "Co", "Co", "Co", "Co", "Co", "H", "H", "H", "H", "H", "H", "H", "H", "H", "H", "H", "H", "H", "H", "H", "H"], "positions": [[0.0, 1.422, 2.0], [-1.232, 3.556, 2.0], [-2.463, 5.689, 2.0], [-3.695, 7.822, 2.0], [2.463, 1.422, 2.0], [1.232, 3.556, 2.0], [0.0, 5.689, 2.0], [-1.232, 7.822, 2.0], [4.927, 1.422, 2.0], [3.695, 3.556, 2.0], [2.463, 5.689, 2.0], [1.232, 7.822, 2.0], [7.39, 1.422, 2.0], [6.158, 3.556, 2.0], [4.927, 5.689, 2.0], [3.695, 7.822, 2.0], [1.232, 0.711, 4.001], [0.0, 2.844, 4.001], [-1.232, 4.978, 4.001], [-2.463, 7.111, 4.001], [3.695, 0.711, 4.001], [2.463, 2.844, 4.001], [1.232, 4.978, 4.001], [0.0, 7.111, 4.001], [6.158, 0.711, 4.001], [4.927, 2.844, 4.001], [3.695, 4.978, 4.001], [2.463, 7.111, 4.001], [8.622, 0.711, 4.001], [7.39, 2.844, 4.001], [6.158, 4.978, 4.001], [4.927, 7.111, 4.001], [-0.006, 1.427, 6.055], [-1.237, 3.561, 6.056], [-2.469, 5.694, 6.055], [-3.701, 7.827, 6.055], [2.457, 1.428, 6.055], [1.226, 3.561, 6.055], [-0.006, 5.694, 6.056], [-1.238, 7.828, 6.055], [4.92, 1.428, 6.056], [3.689, 3.561, 6.056], [2.457, 5.694, 6.055], [1.225, 7.828, 6.055], [7.384, 1.428, 6.056], [6.153, 3.561, 6.056], [4.921, 5.694, 6.055], [3.689, 7.827, 6.055], [1.229, 0.714, 8.042], [-0.003, 2.847, 8.043], [-1.235, 4.98, 8.042], [-2.467, 7.114, 8.043], [3.691, 0.714, 8.042], [2.46, 2.848, 8.043], [1.228, 4.981, 8.043], [-0.003, 7.114, 8.042], [6.155, 0.714, 8.042], [4.923, 2.847, 8.043], [3.691, 4.981, 8.042], [2.46, 7.114, 8.042], [8.618, 0.714, 8.043], [7.387, 2.847, 8.042], [6.155, 4.981, 8.043], [4.923, 7.114, 8.042], [-1.232, 2.135, 8.961], [-2.464, 4.268, 8.96], [-3.696, 6.401, 8.961], [0.0, 0.001, 8.959], [1.231, 2.135, 8.959], [-0.001, 4.268, 8.96], [-1.232, 6.401, 8.959], [2.463, 0.001, 8.96], [3.694, 2.134, 8.96], [2.463, 4.268, 8.96], [1.231, 6.401, 8.96], [4.926, 0.002, 8.96], [6.158, 2.135, 8.961], [4.926, 4.269, 8.959], [3.694, 6.402, 8.959], [7.389, 0.002, 8.96]], "held_atoms": [0, 1, 2, 3, 4, 5, 6, 7, 8, 9, 10, 11, 12, 13, 14, 15, 16, 17, 18, 19, 20, 21, 22, 23, 24, 25, 26, 27, 28, 29, 30, 31], "kicked_atoms": [49], "direction_of_the_kick": [0, 0, 1], "moves_of_over_0.2_Å_by_the_end_of_the_trial_at_7.092_eV": {"Co 49": [-0.06, 0.02, 4.19], "H 65": [0.01, 0.0, 0.28], "H 67": [0.0, 0.02, 0.29], "H 73": [-0.02, -0.01, 0.29]}}, "run_times": ["r²SCAN relaxation in VASP (80 atoms): 1,468 s on 32 vCPUs (AMD EPYC).", "single point in VASP (r²SCAN), 7 runs (79 to 80 atoms): 548 to 2,534 s each on 32 vCPUs (AMD EPYC, Intel Xeon).", "single points of a free atom or molecule in VASP, in several spin states (r²SCAN) (1 atoms): 678 s on 16 vCPUs (AMD EPYC).", "a leg of a r²SCAN trajectory in VASP, 24 runs (80 atoms): 2,380 to 10,526 s each on 32 vCPUs (AMD EPYC, Intel Xeon).", "single points in VASP (r²SCAN, r²SCAN+rVV10, PBEsol, RPBE), 2 runs (79 to 80 atoms): 1,520 to 2,283 s each on 32 vCPUs (AMD EPYC, Intel Xeon).", "single points of a free atom or molecule in VASP, in several spin states (r²SCAN, r²SCAN+rVV10, PBEsol, RPBE) (1 atoms): 903 s on 16 vCPUs (AMD EPYC).", "r²SCAN single point in VASP, with Bader's charges by critic2 (80 atoms): 944 s on 32 vCPUs (AMD EPYC)."]}